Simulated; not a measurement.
{"formula": "Mg2SnSiN4", "space_group": "I-42m", "property": "lattice thermal conductivity", "of": {"temperature_K": 600}, "method": {"name": "the phonons' Boltzmann equation with three-phonon, four-phonon and isotope scattering, and wave-like tunnelling between branches, on forces from r²SCAN", "program": "The DFT code, phono3py 4.13 and FourPhonon 1.3, with our own scripts for the force constants", "known_error": "In our test of r²SCAN near 300 K on 44 crystals that are bonded in three dimensions, it lay typically 13% above single crystals' measured values and 50% above polycrystals', and one in ten was off by a factor of 2."}, "notes": ["Sn and Si are ordered here on sites with like surroundings, over which a real sample may mix them at random. The conductivity is the ordered model's. Scattering by disorder is left out, so the disordered alloy's may be several times lower, above all where it mixes unlike masses.", "The conductivity is a mean over directions, for the perfect lattice as it is at 0 K, whether or not that survives to this temperature.", "The force constants were fitted to the forces in 140 randomly displaced supercells, with Born charges found by perturbation theory with r²SCAN.", "The strongest bonds set the cubic forces' share, which says little of a loosely held atom.", "The carriers' medians are weighted by the heat that each mode carries, and that of the free path needn't be the product of the other two. These medians follow whichever modes still carry the heat, so more scattering can raise them.", "Branches are counted from the lowest at each wavevector.", "The phonons' mesh has 1,210 wavevectors, and a listed mode's share of the heat is that of all its equivalent wavevectors together. The modes nearest Γ also stand for the longer waves that the mesh misses, so their shares, and those of the lowest frequencies, depend on the mesh.", "Tunnelling between branches is in the conductivity, and is left out of the shares of the heat and of the medians.", "The grains' walls are taken to scatter every phonon. The values by axis within one grain have the bulk crystal's tunnelling.", "Wavevectors q are in the reciprocal axes of the conventional cell.", "The values leave out spin–orbit coupling.", "The remaining notes are on the crystal's structure and ground state.", "The gap in r²SCAN is typically 20 to 30% too narrow, by our tests."], "structure": {"cell": {"a": 4.511, "c": 9.482}, "sites": [["Mg", "4d", 0, 0.5, 0.25], ["Sn", "2a", 0, 0, 0], ["Si", "2b", 0, 0, 0.5], ["N", "8i", 0.2196, 0.2196, 0.3866]], "relaxed_in": "r²SCAN", "starting_structure": "a calculated one from the Alexandria database"}, "values": {"conductivity_W_per_m_K": 21, "conductivity_by_axis_W_per_m_K": {"a": 23, "b": 23, "c": 18}, "isotopically_pure_conductivity_W_per_m_K": 23, "conductivity_in_100_nm_grains_W_per_m_K": 12, "conductivity_by_axis_within_one_100_nm_grain_W_per_m_K": {"a": 14, "b": 14, "c": 9.2}, "frequency_below_which_heat_is_carried_in_100_nm_grains_cm-1": {"50%": 131, "90%": 348}, "percent_of_heat_by_the_lowest_three_branches_in_100_nm_grains": 64, "lattice_thermal_diffusivity_mm2_per_s": 7.0, "isochoric_heat_capacity_MJ_per_m3_K": 3.05, "heat_carriers": {"median_free_path_nm": 67, "median_speed_km_per_s": 4.2, "median_lifetime_ps": 13, "percent_of_heat_capacity_that_carries_half_the_heat": 1.1}, "frequency_below_which_heat_is_carried_cm-1": {"50%": 91, "90%": 291}, "percent_of_heat_by_frequency_cm-1": {"0 to 50": 17, "50 to 100": 36, "100 to 150": 20, "150 to 200": 5, "200 to 250": 5, "250 to 300": 7, "300 to 350": 3, "350 to 400": 2, "over 400": 3}, "percent_of_heat_by_branch": {"1": 27, "2": 27, "3": 24, "4": 2, "5": 3, "6": 5, "7 to 24": 12}, "modes_that_carry_the_most_heat": [{"branch": 3, "at": "q = (1/11, 0, 0)", "equivalent_wavevectors": 4, "frequency_cm-1": 48, "speed_km_per_s": 7.1, "lifetime_ps": 78, "percent_of_heat": 4.8}, {"branch": 3, "at": "q = (1/11, 0, 1/5)", "equivalent_wavevectors": 8, "frequency_cm-1": 76, "speed_km_per_s": 7.2, "lifetime_ps": 28, "percent_of_heat": 3.1}, {"branch": 2, "at": "q = (1/11, 0, 0)", "equivalent_wavevectors": 4, "frequency_cm-1": 37, "speed_km_per_s": 5.4, "lifetime_ps": 78, "percent_of_heat": 2.8}, {"branch": 1, "at": "q = (1/11, 0, 0)", "equivalent_wavevectors": 4, "frequency_cm-1": 35, "speed_km_per_s": 5.1, "lifetime_ps": 88, "percent_of_heat": 2.8}, {"branch": 3, "at": "q = (0, 0, 1/5)", "equivalent_wavevectors": 2, "frequency_cm-1": 52, "speed_km_per_s": 7.2, "lifetime_ps": 81, "percent_of_heat": 2.7}, {"branch": 2, "at": "q = (1/11, 0, 1/5)", "equivalent_wavevectors": 8, "frequency_cm-1": 54, "speed_km_per_s": 5.4, "lifetime_ps": 40, "percent_of_heat": 2.5}, {"branch": 3, "at": "q = (1/11, 1/11, 0)", "equivalent_wavevectors": 4, "frequency_cm-1": 80, "speed_km_per_s": 8.1, "lifetime_ps": 36, "percent_of_heat": 2.5}, {"branch": 1, "at": "q = (1/11, 0, 1/5)", "equivalent_wavevectors": 8, "frequency_cm-1": 35, "speed_km_per_s": 3.6, "lifetime_ps": 70, "percent_of_heat": 1.9}], "heat_capacity_weighted_anharmonic_linewidth_percent_of_frequency": 0.86, "cubic_forces_at_classical_thermal_displacements_percent_of_harmonic": 19, "four_phonon_percent_of_heat_carrying_phonons_scattering": 4, "tunnelling_percent_of_conductivity": 1}, "ground_state": {"method": "r²SCAN", "program": "dft", "energy_above_hull_meV_per_atom": 74, "magnetic_order": "none"}, "notes_on_the_results": {"notes": ["The conductivity would be 5% higher without four-phonon scattering, and 1% lower in the relaxation-time approximation.", "Our own correction for the longest sound waves, which phono3py's mesh samples poorly, gives 12% of the conductivity.", "By the fitted force constants, the lowest optical mode at Γ is 212 cm⁻¹, moving the atoms mostly perpendicular to c, with 43% of its kinetic energy on Mg, 38% on Sn and 19% on N; and the lowest mode of the waves that double the cell, at q = (1/2, 1/2, 0), is 113 cm⁻¹, moving the atoms mostly perpendicular to c, with 80% of its kinetic energy on Sn and 12% on N.", "A separate calculation of its harmonic spectrum, by frozen waves, found no imaginary mode at its own wavevectors."]}, "run_times": {"this_property": ["Drawing of randomly displaced supercells: 2 s on 4 vCPUs (Intel Xeon).", "r²SCAN single point, 134 runs: from 9 s (24 atoms, 16 k-points) to 22 s (40 atoms, 12 k-points) on 4 vCPUs (AMD EPYC), summing to 33 min.", "r²SCAN single point, 10 runs: from 8 s (24 atoms, 48 k-points) to 17 s (40 atoms, 36 k-points) on 16 vCPUs (AMD EPYC), summing to 1.8 min.", "r²SCAN DFPT permittivity and Born charges with their ground state (8 atoms, 147 k-points, further k-points of its own for the field's response): 7 s on 16 vCPUs (AMD EPYC).", "phono3py and FourPhonon, phonon Boltzmann transport with three-phonon scattering and randomly sampled four-phonon processes, after a fit of force constants to given forces (8 atoms, 1,210 three-phonon q-points): 4.8 min on 16 vCPUs (Intel Xeon).", "Together these used 4.0 vCPU-hours."]}}